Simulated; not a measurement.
{"material": "P2₁/m MoTe₂(001) on P-62m TaN(11-20)", "family": "joints between two conductors", "design": {"substrate": "TaN", "film": "MoTe2 P2_1/m", "fit": 1}, "method": "One abrupt interface between two stoichiometric slabs in vacuum, at 0 K, with the film strained to the substrate. Indices are on the axes of each space group's standard setting. Each crystal was relaxed beforehand in r²SCAN+rVV10 in VASP. The learned potential PET-MAD ranked its faces and endings, and with D3 chose the arrangement, and but for magnetic metals and some other magnets set the film's thinning and inner displacements and each slab's far face, which DFT holds as they are. r²SCAN+rVV10 in our DFT code (PAW, 480 eV, dipole correction) relaxed up to 6 Å on each side of the interface, and the same atoms of each slab alone, for up to three pairs of endings. The values are those of the pair with the highest work of separation less the cost of its two cuts, which is the potential's less what the bare slabs gain in DFT. That pair's bare substrate is then looked up in a table, made once beforehand, of the slabs that this library's calculations relaxed for the same cut of that face. The lowest in the same cell and on the same k-mesh is taken, unless one on another mesh, or in a smaller cell that tiles this one, is clearly lower. Any with more paired anions is passed over. The table's slab is run as it stands, in this cell and on this k-mesh, and here it's 0.43 J/m² lower than the search's own. So the work of separation, the substrate's bare levels and the contact potential are that slab's. The bare film is the search's own, and may not be its lowest. The film is then joined to that slab again, as it is wherever under 0.5 J/m² of work is left. On that build the new cell ends 0.44 J/m² below the first, so it's reported, and its positions from the learned potential are that placing's. The single points of both bare slabs are then that build's too.", "check_against_measurements": {"summary": "The works were compared with published values for 30 pairs. The 6 pairs of solid elements, whose values rest on estimated surface energies, were 0.27 J/m² off (root mean square), but the 24 of a metal on a carbide, nitride or boride, mostly measured as liquid drops and then raised by 28% (the median by which the solid metals' calculated surface energies exceed their liquids' measured surface tensions), were 1.3 J/m² too high on average, and their differences hardly beat predicting none (1.15 against 1.26 J/m²). The work functions of 41 faces, nearly all of elements, were 0.31 eV off, and 0.11 eV too low on average. Works between other compounds, and the distance, are unchecked. About a fifth of the library was added after this comparison: most of its magnets, ordered alloys and semimetals, every crystal of over 24 atoms, and those with Pr, Nd or a noble gas.", "properties": {"work of separation": {"bar": "missed, with an error in a change of 1.18 J/m², against a bar of 0.45 and 1.44 for predicting no change", "least_change_taken_as_resolved": "1.45 J/m²"}, "contact potential": {"bar": "missed, with an error in a change of 0.41 eV, against a bar of 0.30 and 0.82 for predicting no change", "least_change_taken_as_resolved": "0.45 eV"}}}, "warnings": ["Nothing tests how far the two crystals would react in time, or whether this interface could be grown. Other faces, endings or oxygen contents can give very different values."], "caution": "Some of these results are doubtful; see the notes after them.", "substrate": {"formula": "TaN", "space_group": "P-62m", "lattice_lengths_A": [5.193, 5.193, 2.905], "face": "(11-20)", "cells_in_the_ending": 1, "outer_planes_before_relaxing": "N₂, N at 0.5 Å, Ta₃ at 1.0 Å, N₂ at 2.6 Å", "on_the_relaxed_bare_face": "each element's outermost atom lies at a depth of 0.0 Å for N and 0.6 Å for Ta", "bare_work_function_eV": 5.12}, "film": {"formula": "MoTe2", "space_group": "P2_1/m", "lattice_lengths_A": [6.331, 3.497, 14.167], "face": "(001)", "cells_in_the_ending": 1, "outer_planes_before_relaxing": "Te, Te at 0.6 Å, Mo₂ at 2.1 Å", "on_the_relaxed_bare_face": "each element's outermost atom lies at a depth of 0.0 Å for Te and 1.9 Å for Mo", "note": "The lattice lengths are the unstrained crystal's, and the bare levels the strained film's.", "bare_work_function_eV": 4.79}, "fit": "6 cells of MoTe₂(001) on 5 of TaN(11-20), with [010] along [1-10-2], in 130.6 Å² and 222 atoms; the film is strained by +3.3% and −4.8% in the plane and +1.4% along its normal", "values": {"work_of_separation_J_per_m2": 0.43, "shortest_distance_across_A": 3.29, "contact_potential_eV": -0.33}, "standard_errors": {}, "definitions": {"work_of_separation_J_per_m2": "The energy to part the interface into two relaxed slabs, with the film still strained.", "shortest_distance_across_A": "The shortest distance between an atom of the substrate and one of the film.", "contact_potential_eV": "The film's work function less the substrate's, on the bare faces that join."}, "search": ["the learned potential PET-MAD, with D3's dispersion, relaxed 32 placings of 2 pairs of endings, and has a work of separation of 0.57 J/m² for the first joined cell, against its own bare slabs", "TaN ends, before relaxing and in one cell of its face, in N₂, N at 0.5 Å, Ta₃ at 1.0 Å, N₂ at 2.6 Å", "MoTe₂ ends, before relaxing and in one cell of its face, in Te, Te at 0.6 Å, Mo₂ at 2.1 Å"], "other_endings": ["with MoTe₂ ending in another arrangement of the same planes, the search's own cells rank 0.02 J/m² behind in the same DFT, and that pair was taken no further"], "bonding": "shortest distance across 3.29 Å (Te–N, the film's atom first); contacts within 1.17 times their covalent radii and 0.7 Å of both atoms' shortest: Te–Ta 1.5 per nm² at 3.49–3.53 Å", "structure": {"cell_A": [[-5.81, 8.994, 0.0], [-8.715, -8.994, 0.0], [0.0, 0.0, 38.4]], "symbols": "Ta Ta Ta N N N Ta Ta Ta N N N Ta Ta Ta N N N Ta Ta Ta N N N Ta Ta Ta N N N Ta Ta Ta N N N Ta Ta Ta N N N Ta Ta Ta N N N Ta Ta Ta N N N Ta Ta Ta N N N Ta Ta Ta N N N Ta Ta Ta N N N Ta Ta Ta N N N Ta Ta Ta N N N Ta Ta Ta N N N Ta Ta Ta N N N Ta Ta Ta N N N Ta Ta Ta N N N Ta Ta Ta N N N Ta Ta Ta N N N Ta Ta Ta N N N Ta Ta Ta N N N Ta Ta Ta N N N Ta Ta Ta N N N Ta Ta Ta N N N Te Te Mo Mo Te Te Te Te Mo Mo Te Te Te Te Mo Mo Te Te Te Te Mo Mo Te Te Te Te Mo Mo Te Te Te Te Mo Mo Te Te Te Te Mo Mo Te Te Te Te Mo Mo Te Te Te Te Mo Mo Te Te Te Te Mo Mo Te Te Te Te Mo Mo Te Te Te Te Mo Mo Te Te", "substrate_atoms": 150, "positions_from_the_learned_potential_A": [[-11.62, 0.01, 6.62], [-4.36, -2.97, 6.97], [-10.17, 3.0, 6.97], [-5.81, -4.48, 6.87], [-5.81, -1.59, 7.81], [-11.62, 1.61, 7.81], [-5.81, -4.5, 9.25], [-10.16, 1.49, 9.41], [-4.36, -1.49, 9.41], [-11.62, 0.0, 9.98], [-11.62, 2.79, 10.36], [-5.81, -2.78, 10.36], [-11.62, -0.0, 11.97], [-4.36, -3.0, 11.97], [-10.17, 3.0, 11.97], [-5.81, -4.5, 12.53], [-5.81, -1.77, 12.99], [-11.62, 1.77, 12.99], [-5.81, -4.5, 14.56], [-10.17, 1.51, 14.58], [-4.36, -1.51, 14.58], [-11.62, -0.0, 15.39], [-11.62, 2.75, 15.54], [-5.81, -2.75, 15.54], [-13.07, -0.0, 17.18], [-4.36, -2.96, 17.14], [-10.17, 2.96, 17.14], [-5.81, -4.5, 17.67], [-5.81, -1.49, 17.79], [-11.62, 1.49, 17.79], [-8.71, 0.01, 6.62], [-7.26, 6.02, 6.97], [-7.26, 3.0, 6.97], [-8.71, 4.51, 6.87], [-2.91, -1.59, 7.81], [-8.71, 1.61, 7.81], [-8.72, 4.5, 9.25], [-7.26, 1.49, 9.41], [-1.45, -1.49, 9.41], [-8.71, 0.0, 9.98], [-8.71, 2.79, 10.36], [-2.9, -2.78, 10.36], [-8.71, 0.0, 11.97], [-7.26, 6.0, 11.97], [-7.26, 3.0, 11.97], [-8.71, 4.5, 12.53], [-2.9, -1.77, 12.99], [-8.71, 1.77, 12.99], [-8.71, 4.5, 14.56], [-7.26, 1.51, 14.58], [-7.26, 7.48, 14.58], [-8.71, -0.0, 15.39], [-8.71, 2.75, 15.54], [-2.9, -2.75, 15.54], [-10.17, -0.0, 17.18], [-7.26, 6.04, 17.14], [-7.26, 2.96, 17.14], [-8.72, 4.5, 17.67], [-2.91, -1.49, 17.79], [-8.71, 1.49, 17.79], [-5.81, 0.01, 6.62], [-4.36, 6.02, 6.97], [-4.36, 3.0, 6.97], [-5.81, 4.51, 6.87], [-5.81, 7.41, 7.81], [-5.81, 1.61, 7.81], [-5.81, 4.5, 9.25], [-4.36, 1.49, 9.41], [-13.07, -1.49, 9.41], [-5.81, 0.0, 9.98], [-5.81, 2.79, 10.36], [-5.81, 6.21, 10.36], [-5.81, -0.0, 11.97], [-4.36, 6.0, 11.97], [-4.36, 3.0, 11.97], [-5.81, 4.5, 12.53], [-5.81, 7.23, 12.99], [-5.81, 1.77, 12.99], [-5.81, 4.5, 14.56], [-4.36, 1.51, 14.58], [-13.07, -1.51, 14.58], [-5.81, -0.0, 15.39], [-5.81, 2.75, 15.54], [-5.81, 6.24, 15.54], [-7.26, -0.0, 17.18], [-4.36, 6.04, 17.14], [-4.36, 2.96, 17.14], [-5.81, 4.5, 17.67], [-5.81, 7.51, 17.79], [-5.81, 1.49, 17.79], [-2.9, 0.01, 6.62], [-10.17, -2.97, 6.97], [-10.17, -6.0, 6.97], [-11.62, -4.48, 6.87], [-11.62, -1.59, 7.81], [-2.9, 1.61, 7.81], [-11.62, -4.5, 9.25], [-1.45, 1.49, 9.41], [-10.17, -1.49, 9.41], [-2.9, 0.0, 9.98], [-2.9, 2.79, 10.36], [-11.62, -2.78, 10.36], [-2.9, -0.0, 11.97], [-10.17, -3.0, 11.97], [-10.17, -6.0, 11.97], [-2.9, 4.5, 12.53], [-11.62, -1.77, 12.99], [-2.9, 1.77, 12.99], [-2.9, 4.5, 14.56], [-1.45, 1.51, 14.58], [-10.17, -1.51, 14.58], [-2.9, -0.0, 15.39], [-2.9, 2.75, 15.54], [-11.62, -2.75, 15.54], [-4.36, -0.0, 17.18], [-10.17, -2.96, 17.14], [-10.17, -6.04, 17.14], [-2.91, 4.5, 17.67], [-11.62, -1.49, 17.79], [-2.9, 1.49, 17.79], [-8.71, -8.98, 6.62], [-7.26, -2.97, 6.97], [-7.26, -6.0, 6.97], [-8.71, -4.48, 6.87], [-8.72, -1.59, 7.81], [-8.71, -7.39, 7.81], [-8.72, -4.5, 9.25], [-13.07, 1.49, 9.41], [-7.26, -1.49, 9.41], [-8.71, -8.99, 9.98], [-8.71, -6.21, 10.36], [-8.71, -2.78, 10.36], [0.0, 0.0, 11.97], [-7.26, -3.0, 11.97], [-7.26, -6.0, 11.97], [-8.71, -4.5, 12.53], [-8.71, -1.77, 12.99], [-8.71, -7.23, 12.99], [-8.71, -4.5, 14.56], [-7.26, -7.48, 14.58], [-7.26, -1.51, 14.58], [-5.81, 8.99, 15.39], [-8.71, -6.25, 15.54], [-8.71, -2.75, 15.54], [-1.45, -0.0, 17.18], [-7.26, -2.96, 17.14], [-7.26, -6.04, 17.14], [-8.72, -4.5, 17.67], [-8.72, -1.49, 17.79], [-8.71, -7.51, 17.79], [-5.46, -1.64, 31.78], [-7.18, -4.63, 31.25], [-3.98, -2.79, 29.82], [-6.92, -2.34, 29.63], [-3.72, -0.5, 28.23], [-5.43, -3.5, 27.68], [-2.57, -1.86, 24.64], [-6.16, -1.85, 24.05], [-4.03, -0.68, 22.69], [-6.47, -4.11, 22.47], [-4.34, -2.95, 21.1], [-7.93, -2.95, 20.52], [-8.85, -7.63, 31.78], [-1.85, -1.63, 31.25], [-13.18, 0.21, 29.82], [-1.59, 0.66, 29.63], [-7.11, -6.49, 28.23], [-5.92, 8.49, 27.68], [-11.77, 1.15, 24.64], [-0.84, 1.15, 24.04], [-7.42, -6.68, 22.69], [-1.14, -1.12, 22.46], [-13.54, 0.05, 21.1], [-2.6, 0.05, 20.52], [-7.39, 1.36, 31.78], [-9.11, -1.63, 31.25], [-5.91, 0.21, 29.82], [-8.86, 0.66, 29.63], [-5.65, 2.5, 28.23], [-7.37, -0.5, 27.68], [-4.5, 1.14, 24.64], [-8.1, 1.15, 24.04], [-5.97, 2.31, 22.69], [-8.4, -1.12, 22.46], [-6.27, 0.04, 21.1], [-9.86, 0.05, 20.52], [-10.78, -4.63, 31.78], [-3.79, 1.36, 31.25], [-9.3, -5.79, 29.82], [-3.53, 3.65, 29.63], [-9.04, -3.5, 28.23], [-2.04, 2.5, 27.68], [-7.89, -4.85, 24.64], [-2.77, 4.15, 24.05], [-9.36, -3.69, 22.69], [-3.08, 1.89, 22.46], [-9.66, -5.95, 21.1], [-4.54, 3.05, 20.52], [-9.33, 4.36, 31.78], [-11.05, 1.36, 31.25], [-7.85, 3.21, 29.82], [-10.79, 3.65, 29.63], [-7.59, 5.5, 28.23], [-9.31, 2.5, 27.68], [-6.44, 4.14, 24.64], [-10.04, 4.15, 24.05], [-7.9, 5.3, 22.69], [-10.34, 1.89, 22.46], [-8.21, 3.04, 21.09], [-6.0, -5.94, 20.52], [-12.72, -1.64, 31.78], [-5.72, 4.36, 31.25], [-11.24, -2.79, 29.82], [-5.47, 6.65, 29.63], [-10.98, -0.5, 28.23], [-3.98, 5.5, 27.68], [-9.83, -1.86, 24.64], [-4.71, 7.15, 24.05], [-11.29, -0.68, 22.69], [-5.02, 4.88, 22.47], [-11.6, -2.95, 21.1], [-6.48, 6.04, 20.52]], "relaxed_positions_A": [[-11.62, 0.01, 6.62], [-4.36, -2.97, 6.97], [-10.17, 3.0, 6.97], [-5.81, -4.48, 6.87], [-5.81, -1.59, 7.81], [-11.62, 1.61, 7.81], [-5.81, -4.5, 9.25], [-10.16, 1.49, 9.41], [-4.36, -1.49, 9.41], [-11.62, 0.0, 9.98], [-11.62, 2.79, 10.36], [-5.81, -2.78, 10.36], [-11.62, 0.0, 11.97], [-4.36, -3.0, 11.97], [-10.17, 3.0, 11.97], [-5.81, -4.5, 12.53], [-5.81, -1.77, 12.99], [-11.62, 1.77, 12.99], [-5.81, -4.5, 14.57], [-10.17, 1.51, 14.58], [-4.36, -1.51, 14.58], [-11.62, -0.0, 15.4], [-11.62, 2.75, 15.54], [-5.81, -2.75, 15.55], [-13.07, -0.0, 17.2], [-4.36, -2.96, 17.16], [-10.16, 2.96, 17.14], [-5.81, -4.49, 17.67], [-5.81, -1.48, 17.8], [-11.62, 1.48, 17.79], [-8.71, 0.01, 6.62], [-7.26, 6.02, 6.97], [-7.26, 3.0, 6.97], [-8.71, 4.51, 6.87], [-2.91, -1.59, 7.81], [-8.71, 1.61, 7.81], [-8.72, 4.5, 9.25], [-7.26, 1.49, 9.41], [-1.45, -1.49, 9.41], [-8.71, 0.0, 9.98], [-8.71, 2.79, 10.36], [-2.9, -2.78, 10.36], [-8.71, 0.0, 11.97], [-7.26, 6.0, 11.97], [-7.26, 3.0, 11.97], [-8.71, 4.5, 12.53], [-2.9, -1.77, 12.99], [-8.71, 1.77, 12.99], [-8.71, 4.5, 14.57], [-7.26, 1.51, 14.58], [-7.26, 7.49, 14.58], [-8.71, -0.0, 15.4], [-8.71, 2.75, 15.54], [-2.9, -2.75, 15.55], [-10.17, -0.0, 17.2], [-7.27, 6.03, 17.15], [-7.26, 2.96, 17.15], [-8.72, 4.49, 17.68], [-2.91, -1.49, 17.79], [-8.71, 1.49, 17.79], [-5.81, 0.01, 6.62], [-4.36, 6.02, 6.97], [-4.36, 3.0, 6.97], [-5.81, 4.51, 6.87], [-5.81, 7.41, 7.81], [-5.81, 1.61, 7.81], [-5.81, 4.5, 9.25], [-4.36, 1.49, 9.41], [-13.07, -1.49, 9.41], [-5.81, 0.0, 9.98], [-5.81, 2.79, 10.36], [-5.81, 6.21, 10.36], [-5.81, 0.0, 11.97], [-4.36, 6.0, 11.97], [-4.36, 3.0, 11.97], [-5.81, 4.5, 12.53], [-5.81, 7.23, 12.99], [-5.81, 1.77, 12.99], [-5.81, 4.5, 14.57], [-4.36, 1.51, 14.58], [-13.07, -1.51, 14.58], [-5.81, -0.0, 15.39], [-5.81, 2.75, 15.55], [-5.81, 6.25, 15.55], [-7.26, -0.0, 17.19], [-4.36, 6.03, 17.14], [-4.36, 2.96, 17.16], [-5.81, 4.5, 17.68], [-5.81, 7.52, 17.79], [-5.81, 1.48, 17.79], [-2.9, 0.01, 6.62], [-10.17, -2.97, 6.97], [-10.17, -6.0, 6.97], [-11.62, -4.48, 6.87], [-11.62, -1.59, 7.81], [-2.9, 1.61, 7.81], [-11.62, -4.5, 9.25], [-1.45, 1.49, 9.41], [-10.17, -1.49, 9.41], [-2.9, 0.0, 9.98], [-2.9, 2.79, 10.36], [-11.62, -2.78, 10.36], [-2.9, 0.0, 11.97], [-10.17, -3.0, 11.97], [-10.17, -6.0, 11.97], [-2.9, 4.5, 12.53], [-11.62, -1.77, 12.99], [-2.9, 1.77, 12.99], [-2.91, 4.5, 14.57], [-1.45, 1.51, 14.58], [-10.17, -1.51, 14.58], [-2.91, 0.0, 15.39], [-2.91, 2.75, 15.55], [-11.62, -2.75, 15.54], [-4.36, -0.0, 17.18], [-10.17, -2.96, 17.14], [-10.17, -6.03, 17.15], [-2.9, 4.5, 17.68], [-11.63, -1.49, 17.79], [-2.91, 1.49, 17.79], [-8.71, -8.98, 6.62], [-7.26, -2.97, 6.97], [-7.26, -6.0, 6.97], [-8.71, -4.48, 6.87], [-8.72, -1.59, 7.81], [-8.71, -7.39, 7.81], [-8.72, -4.5, 9.25], [-13.07, 1.49, 9.41], [-7.26, -1.49, 9.41], [-8.71, -8.99, 9.98], [-8.71, -6.21, 10.36], [-8.71, -2.78, 10.36], [0.0, 0.0, 11.97], [-7.26, -3.0, 11.97], [-7.26, -6.0, 11.97], [-8.71, -4.5, 12.53], [-8.71, -1.77, 12.99], [-8.71, -7.23, 12.99], [-8.71, -4.5, 14.57], [-7.26, -7.49, 14.58], [-7.26, -1.51, 14.58], [-5.81, 9.0, 15.4], [-8.72, -6.24, 15.55], [-8.72, -2.75, 15.55], [-1.45, -0.0, 17.19], [-7.26, -2.96, 17.15], [-7.27, -6.03, 17.14], [-8.72, -4.5, 17.67], [-8.72, -1.49, 17.8], [-8.72, -7.51, 17.8], [-5.37, -1.62, 31.95], [-7.09, -4.62, 31.42], [-3.89, -2.78, 29.99], [-6.83, -2.33, 29.8], [-3.63, -0.49, 28.4], [-5.35, -3.49, 27.84], [-2.59, -1.91, 24.81], [-6.18, -1.89, 24.21], [-4.04, -0.75, 22.85], [-6.47, -4.17, 22.66], [-4.35, -3.01, 21.25], [-7.9, -3.0, 20.7], [-8.76, -7.62, 31.95], [-1.77, -1.62, 31.42], [-13.09, 0.22, 29.99], [-1.51, 0.67, 29.8], [-7.02, -6.48, 28.4], [-5.83, 8.51, 27.84], [-11.78, 1.09, 24.81], [-0.85, 1.1, 24.23], [-7.44, -6.74, 22.87], [-1.15, -1.17, 22.65], [-13.54, -0.01, 21.25], [-2.58, 0.01, 20.71], [-7.31, 1.37, 31.95], [-9.03, -1.62, 31.42], [-5.83, 0.22, 29.99], [-8.77, 0.67, 29.8], [-5.57, 2.51, 28.4], [-7.28, -0.49, 27.84], [-4.52, 1.09, 24.8], [-8.11, 1.1, 24.2], [-5.97, 2.25, 22.85], [-8.42, -1.16, 22.62], [-6.29, -0.0, 21.24], [-9.9, 0.0, 20.69], [-10.7, -4.62, 31.95], [-3.7, 1.38, 31.42], [-9.22, -5.78, 29.99], [-3.44, 3.67, 29.8], [-8.96, -3.48, 28.4], [-1.96, 2.51, 27.84], [-7.91, -4.91, 24.81], [-2.78, 4.1, 24.21], [-9.36, -3.75, 22.85], [-3.08, 1.83, 22.64], [-9.68, -6.0, 21.25], [-4.53, 3.0, 20.69], [-9.24, 4.37, 31.95], [-10.96, 1.38, 31.42], [-7.77, 3.22, 29.99], [-10.71, 3.67, 29.8], [-7.51, 5.51, 28.4], [-9.22, 2.51, 27.84], [-6.44, 4.08, 24.8], [-10.05, 4.09, 24.23], [-7.92, 5.25, 22.87], [-10.36, 1.83, 22.63], [-8.21, 3.0, 21.25], [-6.02, -5.98, 20.71], [-12.63, -1.62, 31.95], [-5.64, 4.37, 31.42], [-11.15, -2.78, 29.99], [-5.38, 6.67, 29.8], [-10.89, -0.49, 28.4], [-3.9, 5.51, 27.84], [-9.83, -1.91, 24.8], [-4.72, 7.09, 24.22], [-11.31, -0.74, 22.86], [-5.03, 4.83, 22.62], [-11.6, -3.0, 21.26], [-6.53, 5.99, 20.7]], "largest_force_eV_per_A": 0.046}, "notes_on_the_results": {"warnings": ["MoTe₂ has few states at its Fermi level, which its faces, strain or doping can therefore move, and it's calculated without spin–orbit coupling.", "The joined cell has rearranged, moving an atom of Ta in TaN by 1.5 Å, and another search could end elsewhere.", "Alone, the slab of TaN has rearranged, moving an atom of Ta by 1.5 Å, much as in the joined cell. Its bare levels are that slab's, and the work is measured against it.", "The comparison with measurements had each search's own bare slabs and joined cell, so it doesn't test a work that is found this way."]}, "run_times": ["structure search with the learned potential PET-MAD and D3 (222 atoms): 325 s on 16 vCPUs (AMD EPYC).", "r²SCAN+rVV10 relaxation of a slab in our DFT code, 5 runs (72 to 222 atoms): 190 to 1,638 s each on 16 vCPUs (Intel Xeon).", "r²SCAN+rVV10 single point of a slab in our DFT code, 2 runs (222 atoms): 312 to 324 s each on 60 vCPUs (AMD EPYC, Intel Xeon).", "r²SCAN+rVV10 single point of a slab in our DFT code, 3 runs (72 to 150 atoms): 119 to 263 s each on 16 vCPUs (Intel Xeon).", "r²SCAN+rVV10 single point of the table's slab in our DFT code (150 atoms): 149 s on 16 vCPUs (Intel Xeon).", "r²SCAN+rVV10 single point of a slab in our DFT code, 3 runs (150 to 222 atoms): 140 to 1,914 s each on 32 vCPUs (Intel Xeon).", "r²SCAN+rVV10 single point of a slab in our DFT code (72 atoms): 89 s on 16 vCPUs (AMD EPYC).", "search of a film's placings with the learned potential PET-MAD and D3 (222 atoms): 170 s on 16 vCPUs (AMD EPYC).", "r²SCAN+rVV10 relaxation of a slab in our DFT code (222 atoms): 2,574 s on 32 vCPUs (Intel Xeon)."]}